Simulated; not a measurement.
{"formula": "C12H10CoN2O6", "space_group": "C2/c", "property": "band gap and magnetic moments under pressure", "method": {"name": "r²SCAN+rVV10, from cells of slightly less and more volume with the shape and atoms relaxed, at 0 K", "program": "dft", "known_error": "In our tests of r²SCAN on nine mostly stiff crystals without moments, the gap's dE/d ln V was on average 1.0 eV from the measured one and its dE/dP 7 meV per GPa, though a soft crystal's error per GPa can be many times that, and those tests say nothing of a magnet's slopes."}, "notes": ["Its molecules, chains or layers are only weakly bound to one another, so the modulus, and any slope per GPa, is rough.", "The remaining notes are on the crystal's structure and ground state.", "Without a U, the gap in r²SCAN+rVV10 of a compound with moments on an open d shell can be several times too narrow.", "r²SCAN+rVV10 can choose the wrong magnetic order, or give one to a crystal that really has none."], "caution": "Some of these results are doubtful; see the notes after them.", "values": {"gap_slope_with_pressure_meV_per_GPa": -28.9, "gap_slope_with_log_volume_eV": 0.64, "least_direct_gap_slope_with_log_volume_eV": 0.66, "log_moment_slope_with_log_volume": -0.02, "hydrostatic_bulk_modulus_GPa": 22.1}, "structure": {"cell": {"a": 11.088, "b": 7.823, "c": 12.848, "beta": 99.31}, "sites": [["N", "8f", 0.0654, 0.0896, 0.3428], ["H", "8f", 0.1262, 0.2962, 0.0268], ["H", "8f", 0.1509, 0.2392, 0.4635], ["H", "8f", 0.1872, 0.4354, 0.2022], ["H", "8f", 0.2133, 0.0112, 0.084], ["H", "8f", 0.2492, 0.2654, 0.2602], ["Co", "4e", 0, 0.2943, 0.25], ["C", "8f", 0.0229, 0.3748, 0.6476], ["C", "8f", 0.0285, 0.0667, 0.8061], ["C", "8f", 0.0437, 0.2084, 0.874], ["C", "8f", 0.1127, 0.1879, 0.9738], ["C", "8f", 0.1277, 0.1087, 0.4399], ["C", "8f", 0.1585, 0.0288, 0.0069], ["O", "8f", 0.0391, 0.4891, 0.3631], ["O", "8f", 0.1374, 0.3654, 0.6712], ["O", "8f", 0.1776, 0.3117, 0.2142]], "relaxed_in": "r²SCAN+rVV10", "starting_structure": "a measured one from the Crystallography Open Database"}, "ground_state": {"method": "r²SCAN+rVV10", "program": "dft", "energy_above_hull_meV_per_atom": 179, "band_gap_eV": 1.68, "magnetic_order": "antiferromagnetic"}, "notes_on_the_results": {"notes": ["With 2% less and more volume (steps of 0.02 in ln V), and the shape and atoms relaxed, in the same magnetic order, the pressure changes by +0.48 and −0.40 GPa, which is a bulk modulus of 22.1 GPa. Each 1% of volume changes a by 0.39%, b by 0.09% and c by 0.59%, and the angles too.", "The r²SCAN+rVV10 gap changes by −13 meV when squeezed and by +12 meV when stretched, so dE/d ln V is 0.64 eV and dE/dP is −28.9 meV per GPa.", "The gap stays direct, so the least direct gap has nearly the same slope.", "The integral of the spin density's size, which is 0.10 μB per atom, changes by +0.04% when squeezed and by −0.04% when stretched, so d ln m/d ln V is −0.02.", "A slope of under 1 eV in the volume is within the method's error, so even its sign is unsure."]}, "run_times": {"this_property": ["r²SCAN+rVV10 relaxation in a fixed cell, 11 runs (124 atoms, 48 k-points, spin-polarised): from 2.1 min (2 steps) to 5.7 min (8 steps) on 16 vCPUs (AMD EPYC), summing to 45 min.", "r²SCAN+rVV10 single point with band energies, 3 runs (124 atoms, 48 k-points, bands at 33 k-points, spin-polarised): 1.7 to 3.2 min each on 16 vCPUs (AMD EPYC), summing to 6.8 min.", "Together these used 14 vCPU-hours."]}}